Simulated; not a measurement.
{"formula": "Ti2Nb3Pd", "space_group": "P-1", "property": "magnetic moments under pressure", "method": {"name": "r²SCAN, from cells of slightly less and more volume with the shape and atoms relaxed, at 0 K", "program": "dft", "known_error": "In our tests of r²SCAN on three strongly magnetic metals, the net moment's fall with pressure was within 12% of the measured one in two of them, but three times too small in YFe₂, and in 29 crystals whose d ln m/d ln V was 1 or more, another meta-GGA found no magnetic order in half, and typically differed by a factor of two in the rest."}, "caution": "The crystal's structure or ground state is in some doubt; see the notes after the results.", "values": {"log_moment_slope_with_log_volume": 4.35, "hydrostatic_bulk_modulus_GPa": 151}, "structure": {"cell": {"a": 2.804, "b": 7.936, "c": 9.579, "alpha": 106.37, "beta": 95.22, "gamma": 90.75}, "sites": [["Ti", "2i", 0.1343, 0.3781, 0.3785], ["Ti", "2i", 0.2159, 0.955, 0.6204], ["Nb", "2i", 0.0431, 0.7947, 0.131], ["Nb", "2i", 0.2916, 0.5436, 0.8752], ["Nb", "2i", 0.3768, 0.1258, 0.1339], ["Pd", "2i", 0.4626, 0.7108, 0.3838]], "relaxed_in": "r²SCAN", "starting_structure": "a calculated one from the Alexandria database"}, "ground_state": {"method": "r²SCAN", "program": "dft", "energy_above_hull_meV_per_atom": 92, "magnetic_order": "ferrimagnetic", "kind_of_order_is_decided_in_this_method": false}, "notes_on_the_results": {"notes": ["With 2% less and more volume (steps of 0.02 in ln V), and the shape and atoms relaxed, in the same magnetic order, the pressure changes by +3.14 and −2.89 GPa, which is a bulk modulus of 151 GPa. Each 1% of volume changes a by 0.34%, b by 0.37% and c by 0.30%, and the angles too.", "The integral of the spin density's size, which is 0.25 μB per atom, changes by −8.61% when squeezed and by +8.81% when stretched, so d ln m/d ln V is 4.35. The net moment changes by −0.019 and +0.022 μB per formula unit.", "The remaining notes are on the crystal's structure and ground state.", "DFT often gives a metal weak moments that the real one lacks, so this one's may not be real."]}, "run_times": {"this_property": ["r²SCAN relaxation in a fixed cell, 11 runs (12 atoms, 500 k-points, spin-polarised): from 2.5 min (2 steps) to 8.4 min (3 steps) on 16 vCPUs, summing to 45 min."]}}